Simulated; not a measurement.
{"formula": "AgZn2AlS4", "space_group": "I-42m", "property": "point defect", "of": {"defect": "Ni on Zn's site"}, "method": {"name": "DD-RSH-CAM supercell at one k-point, with the atoms held where r²SCAN left them after a search in PBEsol, and corrected for its size", "program": "VASP 6.6.1, with our DFT code for the band gap and the permittivities, and pydefect 0.10.1 for the correction", "known_error": "Only four levels of V to Ni in semiconductors were checked, which were 0.5 eV from measured ones on average and up to 1.2."}, "notes": ["Charges from +4 to −2 were calculated, in a supercell of 48 atoms whose images lie 10.2 Å apart. There, at one mean-value k-point, away from Γ, VASP relaxed 28 defect structures with PBEsol, and then, with r²SCAN, the best at each charge that the defect held. A relaxation stops, often at its first step in the second functional, once it is predicted to gain under 4 meV more in the first or 8 meV in the second, and that gain is counted. One that runs out of steps may have up to 50 meV left. The size correction (after Kumagai and Oba) uses a static permittivity of 8.1 to 8.3 by axis.", "Where Ni has a partly filled d or f shell, its levels are less sure, since its structures and spins are r²SCAN's, and a hybrid too can misplace such a shell.", "An electron that might trap itself beside it wasn't sought. Only the nearest neighbours are listed, so longer bonds may be left out.", "The remaining notes are on the crystal's structure and ground state.", "r²SCAN puts Cu's and Ag's filled d levels too high, so such a compound's gap is typically 0.6 to 1.1 eV too narrow, and can close."], "caution": "Some of these results are doubtful; see the notes after them.", "values": {"host_band_gap_eV": 3.8, "stable_charges": [0, -1], "transition_levels": [{"charges": "0/-1", "above_valence_band_eV": 3.74, "below_conduction_band_eV": 0.06}]}, "structure": {"cell": {"a": 5.538, "c": 10.63}, "sites": [["Ag", "2a", 0, 0, 0], ["Zn", "4d", 0, 0.5, 0.25], ["Al", "2b", 0, 0, 0.5], ["S", "8i", 0.2292, 0.2292, 0.3711]], "relaxed_in": "r²SCAN", "starting_structure": "a calculated one from the Alexandria database"}, "ground_state": {"method": "r²SCAN", "program": "our DFT code", "energy_above_hull_meV_per_atom": 13, "magnetic_order": "none"}, "notes_on_the_results": {"notes": ["VASP then ran DD-RSH-CAM on five of the defect's structures and on the perfect cell, with the atoms held. Those are the states that were stable in r²SCAN or might become so, and the hybrid hasn't tested any other charge. The valence-band top is the perfect cell's highest level, moved by r²SCAN's step from its k-point to the true top, and the gap of 3.8 eV is DD-RSH-CAM's by our DFT code. DD-RSH-CAM's share of exact exchange falls from 100% at short range to 18% at long range, which is the inverse of the crystal's electronic permittivity, and is half way between at 0.4 Å.", "As the Fermi level rises through the gap, the defect's charge goes from 0 to −1. (0/−1) lies 3.74 eV above the valence-band top and 0.06 eV below the conduction-band bottom. No positive state was found to be stable in the gap (though the crossing (+1/0) lies only 0.05 eV inside the valence band).", "Counting from the valence-band top, the study from r²SCAN's energies, in HSE06's gap of 3.1 eV, has (+1/0) at 0.45 eV; (0/−1) at 2.20 eV. That puts (+1/0) 2.64 eV and (0/−1) 0.89 eV below HSE06's conduction-band bottom.", "At a charge of 0, with two unpaired electrons and 96% of the atoms' spin on one Ni, it has 4 S at 2.29 to 2.33 Å, where Zn had 4 S at 2.35 Å. At a charge of −1, with one unpaired electron and 99% of the atoms' spin on one Ni, it has 4 S at 2.30 Å, where Zn had 4 S at 2.35 Å.", "At a charge of +1, DD-RSH-CAM leaves a force of 1.1 eV/Å, net of any in the perfect cell, on an atom of a localised state that misses being stable by 0.05 eV, so that state might gain up to some tenths of an eV by relaxing.", "The level (0/−1) lies so near the conduction-band bottom that the charge −1 may not be stable."]}, "run_times": {"this_property": ["Our DFT code, r²SCAN DFPT permittivity and Born charges with their ground state (8 atoms, 5×5×5 k-mesh, further k-points of its own for the field's response): 10 s on 16 vCPUs (AMD EPYC).", "Our DFT code, RPA@r²SCAN dielectric matrix at one q-point with its ground state (8 atoms, 4 k-points, 680 empty bands, 150 eV screening cutoff): 9 s on 16 vCPUs (AMD EPYC).", "Our DFT code, DD-RSH-CAM single point (8 atoms, 75 k-points): 31 s on 16 vCPUs (Intel Xeon).", "Our DFT code, DD-RSH-CAM's screened stand-in single point with band energies (8 atoms, 75 k-points, bands at 3 k-points): 44 s on 16 vCPUs (AMD EPYC).", "Our DFT code, r²SCAN single point (8 atoms, 75 k-points): 6 s on 4 vCPUs (AMD EPYC).", "Our DFT code, HSE06 single point with band energies (8 atoms, 75 k-points, bands at 3 k-points): 30 s on 16 vCPUs (AMD EPYC).", "Our DFT code, r²SCAN single point with band energies (8 atoms, 147 k-points, bands at 4 k-points): 8 s on 4 vCPUs (AMD EPYC).", "Our DFT code, r²SCAN DFPT Γ-point phonons, permittivity and Born charges with their ground state (8 atoms, 5×5×5 k-mesh, further k-points of its own for the field's response): 22 s on 16 vCPUs (AMD EPYC).", "pydefect, finite-size charge corrections, 36 runs: 1 to 3 s each on 4 vCPUs (AMD EPYC), summing to 85 s.", "Its runs, timed or not, include those on the perfect crystal, and the semilocal search for the defect's structures."]}}